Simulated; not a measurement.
{"formula": "ZrCoSb", "space_group": "F-43m", "property": "sound speeds, the Debye temperature, and rough estimates of the thermal conductivity", "method": {"name": "Christoffel's equation for sound, starting from the crystal as relaxed in vdW-DF-cx", "program": "VASP 6.6.1", "run_in": "vdW-DF-cx", "by_quantity": ["Debye temperature, longitudinal speed of sound, transverse speed of sound: vdW-DF-cx, from the elastic constants"], "in_general": "The elastic constants, from strained cells in the ground state's own method, give the speeds and the Debye temperature. Cahill's model gives the conductivity of a glass, and Slack's formula a rough one for the crystal, with no scattering calculated and the anharmonicity guessed from Poisson's ratio. In our test on 51 measured crystals, with r²SCAN's elastic constants, Slack's was typically off by a factor of 2.6, either way. The ground state's own program gives the stresses. Our own scripts fit the elastic constants to them, and apply the published formulas."}, "structure": {"cell": {"a": 6.032}, "sites": [["Zr", "4a", 0, 0, 0], ["Co", "4c", 0.25, 0.25, 0.25], ["Sb", "4b", 0.5, 0.5, 0.5]], "relaxed_in": "vdW-DF-cx", "starting_structure": "a calculated one from the Open Quantum Materials Database"}, "values": {"longitudinal_sound_speed_of_a_polycrystal_in_km/s": 5.62, "shear_sound_speed_of_a_polycrystal_in_km/s": 3.19, "Debye_mean_of_the_sound_speeds_in_km/s": 3.53, "highest_sound_speed_in_any_direction_in_km/s": 5.95, "lowest_sound_speed_in_any_direction_in_km/s": 2.94, "acoustic_impedance_of_a_polycrystal_in_MRayl": 46.3, "Debye_temperature_from_the_elastic_constants_in_K": 399, "least_lattice_thermal_conductivity_at_300_K_by_Cahill's_model_in_W/(m_K)": 0.86, "lattice_thermal_conductivity_at_300_K_by_Slack's_formula_in_W/(m_K)": 31.6}, "notes_on_the_results": {"notes": ["Sound, from the elastic constants by VASP's vdW-DF-cx: in a polycrystal 5.62 km/s lengthwise and 3.19 in shear, from a bulk modulus of 149 GPa, a shear modulus of 83.7 GPa and a density of 8.23 g/cm³. Its acoustic impedance is 46.3 MRayl.", "The three waves' speeds in km/s are 5.95, 2.94 and 2.94 along a. Over all directions they range from 2.94 to 5.95.", "Debye temperature: 399 K, from a mean speed of 3.53 km/s, which is over the single crystal's directions and weights the slowest waves most.", "Cahill's model gives 0.86 W/(m K) at 300 K for the conductivity that its lattice would have as a glass, which is roughly the least that it could have.", "Slack's formula gives 32 W/(m K) at 300 K, for 3 atoms in the primitive cell and a Grüneisen parameter of 1.56, which is only guessed from Poisson's ratio, 0.26. No scattering of phonons was calculated."]}, "run_times": {"this_calculation": ["The learned potential PET-OMat, finite-difference Hessian to precondition DFT's relaxation, 2 runs (3 atoms): 8 s each on 4 vCPUs (Intel Xeon).", "VASP, vdW-DF-cx relaxation in a fixed cell for the elastic constants, 2 runs (3 atoms, 7×7×7 k-mesh, 3 steps): 72 to 90 s each on 16 vCPUs (Intel Xeon).", "Together these used 44 vCPU-minutes."]}}